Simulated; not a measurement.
{"material": "amorphous SiO₂/largely crystalline HfO₂ with an oxide layer of 75% Ge and 25% Ba", "family": "dipole layers between amorphous silica and largely crystalline hafnia", "design": {"dopant": "Ba", "codopant": "Ge", "share": 75}, "added_cations_1e14_per_cm2": {"Ba": 1.81, "Ge": 5.44}, "method": "Learned potentials made this structure. NEP89 quenched the two films, and PET-MAD relaxed them, and then, with every mass set to 25 u, melted the middle of the stack at 5000 K, held it at 3200 K for 4.5 ps, cooled it to 1400 K in 9 ps and then to 100 K, and relaxed it. r²SCAN at 500 eV (PAW, Γ point, dipole correction) then relaxed it for up to 12 steps, towards 0.12 eV/Å. Atoms tagged 0 stayed where the potentials put them, and those tagged 2 moved as one body. The undoped stacks' and crystalline oxides' values were calculated beforehand in the DFT code, with the same PAW files. A threshold shift is the vacuum step of a blank, which is the same stack with a layer of HfO₂, less this stack's.", "check_against_measurements": "This method missed its check: for six elements, differences between mean shifts were 0.32 V off, where 0.25 was allowed and predicting no change gives 0.44. That supports a large change's direction, and not its size. The other quantities are unchecked. No measured shift was compared for Ba. No measured shift was compared for Ge.", "limits": "There is no silicon channel, gate metal or fixed charge, and the layer was put at the interface by hand. The potentials have no explicit long-range electrostatics. PET-MAD's energies favour large dipoles more than r²SCAN's do, so it probably exaggerates differences between layers. The slab's free faces can set its gap. The melt's height is fixed by an assumed volume for each oxide, which the added thickness mostly repeats.", "note": "This is one small glass. Its step scatters from glass to glass by 0.6 to 1.2 V, depending on the layer, so only the mean of many is a prediction. A state's shares are as the DFT code divides it among the atoms, and another division would give other shares.", "zero_of_the_shifts": "The blank only adds HfO₂ to HfO₂, which should shift nothing, yet its vacuum step lies 0.26 ± 0.05 V from that of the stack with no layer, for an unknown cause. So the zero of these shifts is unsure by about that much, and those from the blank were mostly more negative than the measured ones.", "threshold_shift_of_all_cells_V": {"mean": -0.513, "standard_error": 0.077, "cells": 126, "mean_from_the_stack_with_no_layer": -0.243}, "r2SCAN": {"vacuum_step_hafnia_less_silica_eV": -0.72, "slab_gap_eV": 3.523, "highest_filled_state_shares": {"O": 0.94, "Si": 0.04, "Hf": 0.0, "Ge": 0.01, "Ba": 0.0}, "lowest_empty_state_shares": {"O": 0.64, "Si": 0.06, "Hf": 0.02, "Ge": 0.26, "Ba": 0.01}, "threshold_shift_V": -0.872, "largest_force_left_eV_per_angstrom": 0.056, "dopants": {"Ba": {"effective_coordination_number": 6.37, "oxygen_bond_angstrom": 2.773, "share_of_its_oxygens_on_Si": 0.29, "share_of_its_oxygens_on_Hf": 0.5}, "Ge": {"effective_coordination_number": 3.81, "oxygen_bond_angstrom": 1.745, "share_of_its_oxygens_on_Si": 0.35, "share_of_its_oxygens_on_Hf": 0.4}}, "Si_O_Si_bridges": 44, "oxygens_on_one_Si": 8, "O_O_bonds": 0}, "structure_from_the_learned_potentials": {"cell_angstrom": [10.5, 10.5, 29.0], "elements": "O O O Si O Si O Si O O O Si Si O Si O Si O O Si O O O Si Si O O O Si Si O Si O Si O Si O Si O Si O O Si O Si O O O O Si O O O O O O O O O O Si O Si O Si O O O O O Si O O O O O Hf O Hf Hf Hf Hf O O O O Hf O O Hf O O Hf O O Hf O O Hf O O O Hf O O O O Hf O Hf Hf O O O Hf O Hf O Hf O Hf O O Hf O O O O O O O O O O Hf Hf O Hf O Hf O O Hf O O Ge O O Ge O O Ge O O O O Ge Ge O Ba O O Ba Ge O O", "tags": "0001011001011100000101101101110001101010100110110100101011000011010100011111211122112121222222122211211121212212221112121112222121121121221221121111111111111111111111", "positions_angstrom": [[5.747, 2.725, 7.581], [1.735, 3.892, 5.612], [0.318, 4.396, 7.759], [6.228, 3.109, 9.05], [6.294, 5.914, 7.441], [6.234, 3.826, 13.371], [2.354, 4.361, 9.523], [0.259, 4.372, 6.131], [9.318, 0.576, 5.35], [9.942, 5.068, 13.218], [5.131, 6.697, 5.345], [9.645, 8.682, 11.073], [0.887, 4.986, 9.174], [1.604, 1.056, 11.393], [8.843, 1.992, 6.011], [10.344, 5.91, 5.728], [7.461, 5.685, 8.543], [9.013, 8.357, 5.99], [1.593, 8.544, 7.714], [6.633, 8.988, 10.866], [6.5, 4.325, 5.39], [6.509, 10.362, 11.766], [9.957, 9.924, 12.072], [5.953, 2.95, 5.992], [1.549, 8.057, 9.221], [5.647, 9.003, 9.617], [3.918, 0.04, 8.577], [10.371, 4.922, 10.483], [10.424, 5.822, 11.874], [4.204, 8.965, 8.905], [9.634, 3.344, 5.521], [9.035, 6.769, 6.192], [1.346, 0.962, 8.383], [3.681, 4.494, 10.426], [6.241, 2.409, 12.582], [6.416, 5.857, 5.812], [0.339, 8.728, 10.009], [2.049, 9.017, 6.232], [6.487, 1.831, 10.01], [10.226, 0.905, 8.414], [6.907, 6.282, 9.955], [4.352, 7.884, 7.684], [3.193, 3.701, 6.34], [1.242, 6.52, 9.008], [5.902, 6.236, 11.244], [0.735, 9.336, 5.374], [2.997, 8.425, 9.862], [6.247, 5.081, 12.317], [9.304, 1.963, 7.58], [5.872, 1.347, 11.436], [8.743, 6.346, 7.765], [9.842, 10.011, 7.687], [4.291, 5.97, 10.902], [4.4, 3.028, 5.427], [8.172, 8.882, 10.413], [3.531, 5.275, 6.821], [4.97, 3.882, 9.697], [3.312, 3.659, 11.764], [7.236, 1.981, 5.676], [2.794, 10.474, 6.339], [9.833, 9.723, 6.087], [7.792, 6.409, 5.237], [10.436, 0.977, 11.562], [10.013, 1.981, 12.678], [3.943, 6.858, 6.447], [9.865, 1.05, 10.001], [7.516, 4.09, 8.86], [9.567, 7.214, 11.776], [2.828, 7.73, 5.634], [3.059, 2.506, 7.462], [2.815, 0.906, 7.692], [4.274, 1.105, 11.466], [0.54, 2.739, 18.038], [0.719, 5.243, 18.003], [8.226, 1.239, 15.129], [4.161, 5.149, 18.02], [0.611, 5.59, 23.333], [5.001, 3.854, 14.437], [5.721, 3.928, 18.473], [0.605, 1.385, 19.596], [2.362, 8.254, 22.228], [7.61, 5.591, 23.333], [2.383, 7.956, 20.153], [0.716, 10.497, 18.035], [7.611, 6.843, 21.749], [5.74, 7.963, 20.061], [9.36, 8.254, 22.231], [5.948, 2.733, 20.1], [7.608, 4.119, 21.945], [5.857, 3.003, 22.235], [0.609, 9.369, 21.945], [9.359, 4.443, 23.76], [7.612, 0.338, 23.339], [7.608, 1.592, 21.757], [6.017, 0.241, 19.445], [0.61, 0.338, 23.339], [5.865, 9.691, 23.76], [2.36, 4.441, 23.762], [9.549, 4.179, 18.107], [2.332, 0.206, 20.017], [7.613, 9.372, 21.942], [6.011, 5.454, 19.738], [7.62, 6.796, 19.661], [7.824, 5.857, 17.665], [5.855, 1.635, 23.711], [2.712, 2.216, 13.835], [2.358, 6.883, 23.7], [0.644, 6.553, 19.631], [5.86, 6.886, 23.702], [4.109, 5.59, 23.331], [2.399, 3.971, 18.274], [4.107, 4.117, 21.942], [9.358, 9.69, 23.763], [9.362, 1.633, 23.711], [2.322, 9.254, 18.596], [9.433, 7.966, 20.088], [5.621, 9.192, 17.99], [2.357, 1.631, 23.713], [9.533, 9.253, 18.366], [5.857, 4.445, 23.757], [4.146, 1.24, 19.618], [7.303, 2.804, 17.667], [3.943, 7.945, 18.096], [2.358, 3.0, 22.238], [0.61, 6.842, 21.747], [4.11, 6.843, 21.747], [2.362, 9.688, 23.758], [2.566, 5.227, 14.173], [9.362, 6.884, 23.705], [7.57, 8.447, 18.482], [2.312, 2.736, 19.999], [0.61, 1.59, 21.756], [2.405, 5.444, 19.812], [3.899, 10.421, 18.064], [9.358, 3.003, 22.236], [4.137, 6.585, 19.586], [4.107, 1.592, 21.755], [5.863, 8.254, 22.228], [9.317, 5.473, 19.685], [4.112, 0.338, 23.338], [4.115, 9.37, 21.944], [9.417, 0.172, 20.026], [7.759, 1.338, 19.676], [0.61, 4.118, 21.945], [3.442, 8.028, 13.454], [3.274, 3.709, 14.703], [6.093, 0.165, 16.534], [1.489, 6.308, 11.943], [2.692, 6.61, 13.162], [4.181, 2.662, 18.223], [8.47, 0.572, 17.861], [7.427, 1.275, 16.623], [7.57, 3.906, 14.227], [9.572, 4.228, 15.998], [6.227, 7.977, 16.345], [0.694, 7.98, 18.206], [7.816, 7.264, 16.546], [2.889, 1.967, 12.091], [8.149, 6.578, 14.896], [0.205, 1.916, 15.128], [2.528, 3.474, 16.218], [9.043, 8.538, 16.454], [7.236, 9.445, 14.329], [8.852, 5.005, 14.621], [6.178, 7.743, 11.852], [9.255, 2.8, 19.899]]}, "structure_after_r2SCAN": {"cell_angstrom": [10.5, 10.5, 29.0], "elements": "O O O Si O Si O Si O O O Si Si O Si O Si O O Si O O O Si Si O O O Si Si O Si O Si O Si O Si O Si O O Si O Si O O O O Si O O O O O O O O O O Si O Si O Si O O O O O Si O O O O O Hf O Hf Hf Hf Hf O O O O Hf O O Hf O O Hf O O Hf O O Hf O O O Hf O O O O Hf O Hf Hf O O O Hf O Hf O Hf O Hf O O Hf O O O O O O O O O O Hf Hf O Hf O Hf O O Hf O O Ge O O Ge O O Ge O O O O Ge Ge O Ba O O Ba Ge O O", "tags": "0001011001011100000101101101110001101010100110110100101011000011010100011111211122112121222222122211211121212212221112121112222121121121221221121111111111111111111111", "positions_angstrom": [[5.747, 2.725, 7.581], [1.735, 3.892, 5.612], [0.318, 4.396, 7.759], [6.261, 3.081, 9.045], [6.294, 5.914, 7.441], [6.401, 3.762, 13.312], [2.433, 4.39, 9.449], [0.259, 4.372, 6.131], [9.318, 0.576, 5.35], [10.121, 4.919, 13.106], [5.131, 6.697, 5.345], [9.68, 8.623, 11.056], [0.945, 4.98, 9.144], [1.704, 0.835, 11.308], [8.843, 1.992, 6.011], [10.344, 5.91, 5.728], [7.461, 5.685, 8.543], [9.013, 8.357, 5.99], [1.593, 8.544, 7.714], [6.673, 8.939, 10.838], [6.5, 4.325, 5.39], [6.606, 10.32, 11.72], [9.961, 9.873, 12.055], [5.953, 2.95, 5.992], [1.582, 8.044, 9.217], [5.674, 8.996, 9.598], [3.918, 0.04, 8.577], [10.453, 4.889, 10.442], [10.537, 5.78, 11.831], [4.223, 8.968, 8.904], [9.634, 3.344, 5.521], [9.035, 6.769, 6.192], [1.346, 0.962, 8.383], [3.712, 4.433, 10.423], [6.331, 2.376, 12.483], [6.416, 5.857, 5.812], [0.369, 8.713, 9.994], [2.049, 9.017, 6.232], [6.554, 1.77, 9.937], [10.226, 0.905, 8.414], [6.891, 6.281, 9.936], [4.352, 7.884, 7.684], [3.193, 3.701, 6.34], [1.269, 6.518, 8.965], [5.956, 6.194, 11.273], [0.735, 9.336, 5.374], [3.03, 8.4, 9.86], [6.425, 5.044, 12.291], [9.304, 1.963, 7.58], [5.958, 1.287, 11.375], [8.743, 6.346, 7.765], [9.842, 10.011, 7.687], [4.328, 5.878, 11.008], [4.4, 3.028, 5.427], [8.209, 8.793, 10.383], [3.531, 5.275, 6.821], [5.022, 3.848, 9.721], [3.272, 3.525, 11.675], [7.236, 1.981, 5.676], [2.794, 10.474, 6.339], [9.833, 9.723, 6.087], [7.792, 6.409, 5.237], [10.536, 0.9, 11.549], [10.297, 1.931, 12.689], [3.943, 6.858, 6.447], [9.898, 1.029, 10.007], [7.516, 4.09, 8.86], [9.636, 7.151, 11.75], [2.828, 7.73, 5.634], [3.059, 2.506, 7.462], [2.815, 0.906, 7.692], [4.368, 1.025, 11.368], [0.906, 2.554, 17.875], [1.069, 5.062, 17.827], [8.542, 1.044, 14.906], [4.512, 4.97, 17.834], [0.997, 5.413, 23.123], [5.154, 3.82, 14.344], [6.085, 3.753, 18.265], [0.983, 1.189, 19.402], [2.748, 8.077, 22.018], [7.996, 5.414, 23.123], [2.759, 7.784, 19.937], [1.093, 10.33, 17.802], [7.997, 6.666, 21.539], [6.116, 7.797, 19.83], [9.746, 8.077, 22.021], [6.318, 2.558, 19.886], [7.994, 3.942, 21.735], [6.243, 2.826, 22.025], [0.995, 9.192, 21.735], [9.744, 4.266, 23.55], [7.997, 0.161, 23.129], [7.994, 1.415, 21.547], [6.403, 0.064, 19.242], [0.996, 0.16, 23.129], [6.251, 9.514, 23.55], [2.746, 4.263, 23.552], [9.907, 4.0, 17.96], [2.704, 0.02, 19.798], [7.999, 9.194, 21.732], [6.382, 5.282, 19.528], [8.003, 6.601, 19.468], [8.226, 5.655, 17.493], [6.241, 1.458, 23.501], [2.922, 2.041, 13.748], [2.744, 6.706, 23.49], [1.016, 6.39, 19.433], [6.246, 6.708, 23.493], [4.495, 5.413, 23.121], [2.758, 3.803, 18.121], [4.492, 3.94, 21.733], [9.744, 9.512, 23.553], [9.748, 1.456, 23.501], [2.701, 9.075, 18.378], [9.819, 7.796, 19.873], [5.983, 8.992, 17.811], [2.743, 1.453, 23.504], [9.915, 9.072, 18.148], [6.243, 4.268, 23.547], [4.524, 1.068, 19.41], [7.642, 2.604, 17.47], [4.306, 7.754, 17.887], [2.744, 2.823, 22.028], [0.996, 6.665, 21.538], [4.496, 6.666, 21.538], [2.748, 9.511, 23.548], [2.646, 5.041, 13.983], [9.748, 6.706, 23.495], [7.963, 8.235, 18.262], [2.702, 2.546, 19.808], [0.996, 1.413, 21.546], [2.77, 5.273, 19.63], [4.285, 10.243, 17.869], [9.744, 2.825, 22.027], [4.508, 6.406, 19.386], [4.493, 1.414, 21.546], [6.249, 8.077, 22.019], [9.692, 5.299, 19.53], [4.498, 0.16, 23.128], [4.5, 9.193, 21.734], [9.792, -0.01, 19.804], [8.13, 1.159, 19.466], [0.996, 3.94, 21.736], [3.672, 7.845, 13.445], [3.437, 3.584, 14.55], [6.464, -0.045, 16.352], [1.578, 6.335, 11.881], [2.846, 6.491, 13.073], [4.549, 2.482, 18.01], [8.867, 0.41, 17.632], [7.775, 1.091, 16.416], [7.731, 3.751, 14.175], [9.876, 3.944, 15.849], [6.574, 7.763, 16.19], [1.071, 7.802, 17.987], [8.18, 7.089, 16.395], [2.946, 1.815, 12.002], [8.465, 6.359, 14.776], [0.566, 1.582, 15.202], [2.779, 3.311, 16.087], [9.409, 8.366, 16.238], [7.548, 9.249, 14.187], [9.103, 4.757, 14.53], [6.213, 7.714, 11.841], [9.618, 2.624, 19.703]]}, "run_times": ["melt and quench of 2 cells with the learned potential PET-MAD, 64 runs (166 atoms): 2,185 to 6,612 s each on 4 vCPUs (AMD EPYC, Intel Xeon).", "r²SCAN relaxation, 128 runs (166 atoms): 106 to 1,053 s each on 16 vCPUs (AMD EPYC, Intel Xeon).", "HSE06 single point, 4 runs (166 atoms): 388 to 528 s each on 16 vCPUs (AMD EPYC)."]}